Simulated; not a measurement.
{"formula": "Sc5HfPd4", "space_group": "P4/mmm", "property": "optical response and colour of a metal", "method": {"name": "r²SCAN", "program": "dft", "known_error": "In our tests on 21 metals, its reflectance near 633 nm missed the measured one by 4 percentage points in the median, but by 19 to 28 in copper, TiN and AuAl₂, and in an earlier test by 38 in VN."}, "notes": ["The spectrum is that of independent particles, without local fields or spin–orbit coupling. The free electrons' damping isn't calculated, but taken as 0.1 eV. The transitions between bands are smeared by 0.1 eV, and their lifetimes, which would smooth peaks and dips, are left out.", "A reflectance is a flat surface's at normal incidence, and the colour is that of its mirror reflection in daylight. They and ε are means over polarisations. The film is free-standing and has that mean ε, and the sunlight is AM1.5G. The sphere is far smaller than the wavelength, and a value for a range is a mean over photon energy. The dip is the lowest clear local minimum from 390 to 750 nm, and its place is only rough.", "The lowest plasmon is taken as the first energy at which ε₁ rises through zero with an ε₂ under 2, or under 5 if that zero is sharp. The strongest peak of energy loss can lie far higher. Over 8 eV ε₁ often grazes zero, so the plasmon can be many eV wide, and another zero could have counted. Its energy hasn't been tested against measurement."], "structure": {"cell": {"a": 3.28, "c": 17.578}, "sites": [["Sc", "1a", 0, 0, 0], ["Sc", "2g", 0, 0, 0.1889], ["Sc", "2g", 0, 0, 0.3764], ["Hf", "1d", 0.5, 0.5, 0.5], ["Pd", "2h", 0.5, 0.5, 0.0949], ["Pd", "2h", 0.5, 0.5, 0.2808]], "relaxed_in": "r²SCAN", "starting_structure": "a calculated one from the Alexandria database"}, "values": {"unscreened_plasma_energy_of_free_electrons_eV": 4.62, "least_unscreened_plasma_energy_over_polarisations_eV": 2.54, "polarisation_of_plasmon_and_onset": "across c", "lowest_plasmon_eV": 11.47, "interband_onset_eV": null, "reflectance_percent": {"450 nm": 36, "550 nm": 47, "633 nm": 63, "650 nm": 65}, "permittivity_at_633_nm": {"ε1": -7.4, "ε2": 8.3}, "dip_in_reflectance": {"wavelength_nm": 400, "reflectance_percent": 27}, "interband_ε2": {"0.5 eV": 65, "0.75 eV": 41, "1 eV": 38, "1.25 eV": 21, "1.5 eV": 13, "2 eV": 7.6, "3 eV": 5.7, "5 eV": 12}, "plasmonic_quality_−ε1/ε2_at_633_nm": 0.89, "colour_CIELAB": {"L*": 75, "a*": 8, "b*": 15, "C*": 17}, "sunlight_absorbed_by_an_opaque_piece_percent": 37, "daylight_through_a_10_nm_film_percent": 48, "width_of_hyperbolic_range_eV": 0.0, "absorption_of_a_small_sphere_in_water_um2_per_um3": {"400 to 700 nm": 30, "700 to 1350 nm": 5.4}, "mean_interband_ε2_from_800_to_2500_nm": 34}, "ground_state": {"method": "r²SCAN", "program": "dft", "energy_above_hull_meV_per_atom": 38, "magnetic_order": "none"}, "notes_on_the_results": {"notes": ["The free electrons' plasma energy is 4.62 eV (5.4 across c and 2.5 along c). The plasmon is given for light polarised across c, where the crystal conducts best. That polarisation's ε₁ first rises through zero at 2.72 eV, but with an ε₂ of 6.4 that is too damped to count as a plasmon. The lowest zero that is sharp, or has little loss, is the plasmon at 11.47 eV.", "Up to 8 eV, the mean ε₂ of the transitions between bands has a local peak of 15 at 4.7 eV. For light polarised across c, the ε₂ of the transitions between bands is already over 1 at 0.3 eV, the lowest energy that is looked at, so no onset is given. A clear window, in which it stays under 1 just above the plasmon, is looked for only where the plasmon lies under 5 eV.", "Between 0.5 and 5 eV, a small sphere of it in water absorbs with its most prominent peak at 2.76 eV, where its cross-section for each volume is 37 μm² per μm³ and ε is −1.1 + 6.2i for the polarisation that absorbs most. The sphere's plasmon needs ε₁ near −3.5 and a small ε₂.", "From 2.72 eV to 2.85 eV, ε₁ is negative for one polarisation and positive for another, and that is the widest of several such stretches. But to count as hyperbolic it has to be larger in size than ε₂ in both, and no such range is 0.05 eV wide. Within that stretch it comes nearest at 2.82 eV, where ε is 0.50 + 6.3i across c and −0.41 + 5.6i along c."]}, "run_times": {"this_property": ["r²SCAN single point with independent-particle optics (10 atoms, 507 k-points, 187 bands, k·p interpolation between the k-points): 2.4 min on 4 vCPUs (AMD EPYC)."]}}